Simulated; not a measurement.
{"formula": "SrGeO3", "space_group": "Pm-3m", "property": "Seebeck coefficient against doping and temperature", "of": {"carriers": "holes"}, "method": {"name": "Boltzmann equation at a constant relaxation time, on HSE06's bands with spin–orbit coupling, as our own script fitted them to its levels and r²SCAN's", "program": "The DFT code and BoltzTraP2 26.3.1", "known_error": "In our tests on 16 doped crystals with gaps under 1 eV in r²SCAN, it missed 66 measured coefficients by 20 μV/K in the median, and nine in ten by under 70."}, "notes": ["BoltzTraP2 interpolated the bands from 95 k-points that symmetry leaves distinct, and misses further points near the edges by about 1 meV.", "Each mass is that of one parabolic band with as many holes and the same conductivity or Seebeck coefficient.", "While one sign of carrier conducts, the coefficient depends on how the relaxation time changes with energy, and not on its length. The second set of values has scattering in proportion to the density of states, which in doped crystals missed measurements by more, nearly always falling short, and sometimes had the wrong sign.", "Doping only moves the Fermi level in the static crystal's bands, which is crude at 10²¹ per cm³. Phonon drag and polarons are left out, and whether the crystal can be so doped or so heated isn't calculated.", "The remaining notes are on the crystal's structure and ground state.", "The measured crystal that matches it was made under high pressure, and may be only metastable at normal pressure.", "A real form can lie above another if it is made at high pressure or temperature. DFT can also misrank two forms, as r²SCAN puts rutile above anatase, and hcp Co above bcc."], "caution": "Some of these results are doubtful; see the notes after them.", "structure": {"cell": {"a": 3.803}, "sites": [["Sr", "1a", 0, 0, 0], ["Ge", "1b", 0.5, 0.5, 0.5], ["O", "3c", 0, 0.5, 0.5]], "relaxed_in": "r²SCAN", "starting_structure": "a measured one from the Crystallography Open Database"}, "values": {"net_doping_per_cm3": [1e+18, 1e+19, 1e+20, 1e+21], "seebeck_coefficient_microvolt_per_K": {"300 K": [697, 499, 305, 134], "600 K": [787, 589, 391, 200], "900 K": [831, 633, 435, 240]}, "seebeck_coefficient_with_scattering_by_density_of_states_microvolt_per_K": {"300 K": [619, 422, 235, 94], "600 K": [736, 538, 343, 166], "900 K": [794, 596, 399, 210]}, "conductivity_over_relaxation_time_1e18_per_ohm_m_s": {"300 K": [0.017, 0.17, 1.7, 17], "600 K": [0.016, 0.16, 1.6, 16], "900 K": [0.016, 0.16, 1.6, 16]}, "fermi_level_below_the_valence_band_top_eV": {"300 K": [-0.14, -0.08, -0.01, 0.07], "600 K": [-0.34, -0.22, -0.1, 0.04], "900 K": [-0.56, -0.38, -0.2, 0.0]}, "conductivity_mass_in_electron_masses": {"300 K": [1.6, 1.6, 1.6, 1.7], "600 K": [1.7, 1.7, 1.7, 1.7], "900 K": [1.8, 1.8, 1.8, 1.8]}, "seebeck_mass_in_electron_masses": {"300 K": [4.8, 4.9, 4.9, 5.2], "600 K": [4.9, 4.9, 4.9, 4.8], "900 K": [4.6, 4.6, 4.6, 4.5]}, "highest_power_factor_over_relaxation_time_1e10_W_per_m_K2_s": {"300 K": 30, "600 K": 65, "900 K": 89}, "doping_at_that_power_factor_per_cm3": {"300 K": 1e+21, "600 K": 1e+21, "900 K": 1e+21}, "seebeck_coefficient_at_that_power_factor_microvolt_per_K": {"300 K": 134, "600 K": 200, "900 K": 240}, "gap_of_these_bands_eV": 2.01}, "ground_state": {"method": "r²SCAN", "program": "dft", "energy_above_hull_meV_per_atom": 84, "magnetic_order": "none"}, "notes_on_the_results": {"notes": ["The bands are r²SCAN's, corrected by a fit to HSE06's own levels at 62 k-points. Near the edges the fit misses a point that is left out of it by about 1 meV, on average.", "The bands have a gap of 2.01 eV, against a gap of 0.95 eV in r²SCAN with spin–orbit coupling.", "Within 0.3 eV of their top, the valence bands have maxima at R (one valley, shared by 2 bands) and at R (one valley, 0.02 eV lower). Valleys with a barrier of under 15 meV between them count as one.", "The highest power factor is sought among the dopings of 10¹⁷ to 10²¹ per cm³ that give the coefficient the carriers' own sign, and leave the Fermi level within 0.5 eV of the gap. At 300, 600 and 900 K it is still rising at one of those limits.", "The remaining notes are on the crystal's structure and ground state.", "The crystal lies 84 meV per atom above another structure of this formula, a measured one (COD 1530475) in space group P-1.", "At its size, the gap in r²SCAN is typically 20 to 40% too narrow, by our tests, and can be under half the real one."]}, "run_times": {"this_property": ["r²SCAN+SOC single point with band energies, 5 runs (5 atoms, 500 k-points): from 10 s (bands at 2 k-points) to 15 s (bands at 83 k-points) on 4 vCPUs (AMD EPYC), summing to 58 s.", "Gaussian-process model of a hybrid's correction to the bands, 3 runs: 1 to 2 s each on 4 vCPUs, summing to 4 s.", "HSE06+SOC single point with band energies, 2 runs (5 atoms, 128 k-points, light settings): 27 s (bands at 20 k-points) and 34 s (bands at 28 k-points) on 16 vCPUs (AMD EPYC).", "BoltzTraP2, band interpolation and Boltzmann transport (5 atoms, 4 bands, 95 irreducible k-points): 6 s on 4 vCPUs (Intel Xeon).", "BoltzTraP2, band interpolation and search for valleys (5 atoms, 4 bands, 95 irreducible k-points): 4 s on 4 vCPUs (Intel Xeon).", "Together these used 21 vCPU-minutes."]}}